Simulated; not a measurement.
{"formula": "CsFe2S3", "space_group": "Cmcm", "property": "core-level binding energy in X-ray photoemission", "of": {"line": "Cs 3d5/2"}, "method": {"name": "HSE06 without the valence electrons' spin–orbit coupling, with a core electron taken out of one atom in a supercell of 48 atoms, and the valence electrons relaxed (ΔSCF)", "program": "dft", "known_error": "In our tests without moments, this calculation in HSE06 put 15 measured lines of elements past Ti too low by 0.4 to 2.8 eV, and in our runs it put the 3d lines of Ba and Cs about 5 eV below estimates that add r²SCAN's shift to the metal's measured line, so only differences between one element's crystals should be set against measurements."}, "notes": ["The spins were started in the crystal's antiferromagnetic order.", "Counted from the valence band's top, an energy tells as much of that top as of the atom's charge, and a spectrum that is counted from the Fermi level would lie higher.", "The energies are the calculation's own, with no measured line to set their scale. In the supercell, the DFT code's search for a lower state of the electrons was off. Satellites, vibrations and surfaces are left out.", "The remaining notes are on the crystal's structure and ground state.", "Without a U, the gap in r²SCAN+rVV10 of a compound with moments on an open d shell can be several times too narrow.", "r²SCAN+rVV10 can choose the wrong magnetic order, or give one to a crystal that really has none."], "values": {"binding_energy_from_the_valence_band_top_eV": 719.01, "counted_from": "the valence band's top"}, "structure": {"cell": {"a": 9.443, "b": 11.457, "c": 5.501}, "sites": [["Cs", "4c", 0, 0.1656, 0.25], ["Fe", "8e", 0.3594, 0, 0], ["S", "4c", 0, 0.614, 0.25], ["S", "8g", 0.2325, 0.8918, 0.25]], "relaxed_in": "r²SCAN+rVV10", "starting_structure": "a measured one from the Crystallography Open Database"}, "ground_state": {"method": "r²SCAN+rVV10", "program": "dft", "energy_above_hull_meV_per_atom": 0, "magnetic_order": "antiferromagnetic"}, "notes_on_the_results": {"notes": ["The same calculation in plain r²SCAN gives 722.93 eV. Part of that difference is the core's own, and alike in all of the element's crystals.", "The hole leaves the supercell charged. The DFT code adds 0.28 eV for its periodic images, with the electrons' permittivity of 4.3 to 8.6 that it gives in PBEsol+U."]}, "run_times": {"this_property": ["HSE06 single point (24 atoms, 18 k-points, spin-polarised): 64 s on 16 vCPUs (AMD EPYC).", "PBEsol+U DFPT permittivity and Born charges with their ground state (24 atoms, 36 k-points, further k-points of its own for the field's response, spin-polarised): 1.9 min on 16 vCPUs (AMD EPYC).", "pydefect, image-charge correction: 2 s on 4 vCPUs (AMD EPYC).", "HSE06 ΔSCF core-level binding energy from a ground state and a core-hole run (48 atoms, 9 k-points, spin-polarised): 38 min on 32 vCPUs (AMD EPYC).", "r²SCAN+rVV10 single point (24 atoms, 18 k-points, spin-polarised): 12 s on 16 vCPUs (Intel Xeon).", "r²SCAN single point (24 atoms, 18 k-points, spin-polarised): 11 s on 16 vCPUs (AMD EPYC).", "r²SCAN ΔSCF core-level binding energy from a ground state and a core-hole run (48 atoms, 9 k-points, spin-polarised): 4.2 min on 16 vCPUs (Intel Xeon).", "Together these used 22 vCPU-hours."]}}